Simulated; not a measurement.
{"formula": "Co7NiSi16", "space_group": "Fm-3m", "property": "surface energy and work function", "of": {"face": "(1 1 1)", "terminations": ["4 Si, with 4 Co at 0.76 Å beneath it as cut", "4 Si, with Co3Ni at 0.78 Å beneath it as cut"]}, "method": {"name": "r²SCAN on a slab", "program": "dft", "known_error": "In our r²SCAN tests, work functions were 0.2 eV too low on average and up to 0.7 (37 faces of 16 crystals), and five elements' mean surface energies within 21% of measurement; compounds' are untested."}, "notes": ["The slab has no spin, so any moment that Co or Ni would take up at the face is left out.", "The surface stress is rough: in our test on one face of a metal, it went from 0.8 to 1.9 N/m with the mesh and the thickness.", "The cut breaks 18.4 Si–Si (2.65 Å), 14.3 Co–Si (2.30 Å) and 2.0 Ni–Si (2.33 Å) bonds per nm², for the two new faces together.", "The slab's two sides differ, so its energy and stress are their means, and any pair of numbers is in the order of the terminations.", "The slab is bare and stoichiometric. A learned potential (PET-OMat) chose its cut and starting positions, from which r²SCAN relaxed it, with its middle held. A reconstruction may have been missed, and no other thickness was tried."], "structure": {"cell": {"a": 10.639}, "sites": [["Co", "4a", 0, 0, 0], ["Co", "24d", 0, 0.25, 0.25], ["Ni", "4b", 0.5, 0.5, 0.5], ["Si", "32f", 0.1248, 0.1248, 0.1248], ["Si", "32f", 0.3737, 0.3737, 0.3737]], "relaxed_in": "r²SCAN", "starting_structure": "an ordered model of a disordered alloy, made by putting other elements into a structure from the Materials Project or the Crystallography Open Database and relaxing it with the learned potential PET-OMat", "slab": {"atoms": 48, "thickness_A": 12.3, "surface_cell": {"a": 7.52, "b": 7.52, "gamma": 120.0}}}, "values": {"mean_surface_energy_J_per_m2": 1.66, "work_function_eV": [5.19, 5.18], "mean_tensile_surface_stress_averaged_over_directions_N_per_m": 0.3, "outer_atoms_move_out_from_slab_middle_A": [{"Si": -0.12}, {"Si": -0.12}]}, "ground_state": {"method": "r²SCAN", "program": "dft", "energy_above_hull_meV_per_atom": 0, "magnetic_order": "none"}, "run_times": {"this_property": ["The learned potential PET-OMat, first guess at the structure, which DFT may not use (24 atoms): 10 s on 4 vCPUs (Intel Xeon).", "The learned potential PET-OMat, screening and relaxations of candidate slabs, 4 runs: from 29 s (at most 112 atoms, 1 face) to 2.2 min (at most 200 atoms, 4 faces) on 16 vCPUs, summing to 4.3 min.", "r²SCAN relaxation in a fixed cell (48 atoms, 25 k-points, cell with vacuum, 4 steps): 58 s on 4 vCPUs (AMD EPYC 9R45).", "r²SCAN relaxation in a fixed cell, 3 runs (cell with vacuum): from 24 s (48 atoms, 25 k-points, 4 steps) to 3.2 min (72 atoms, 20 k-points, 7 steps) on 16 vCPUs, summing to 4.1 min.", "r²SCAN single point, 3 runs: from 97 s (24 atoms, 704 k-points) to 5.5 min (48 atoms, 64 k-points, cell with vacuum) on 4 vCPUs, summing to 9.8 min.", "r²SCAN single point (72 atoms, 48 k-points, cell with vacuum): 5 s on one H100 GPU.", "r²SCAN single point, 3 runs: from 32 s (48 atoms, 64 k-points, cell with vacuum) to 56 s (24 atoms, 832 k-points) on 16 vCPUs, summing to 2.2 min.", "Together these used 3.6 vCPU-hours and 5 s of an H100.", "These runs were for 4 cuts of its faces together."]}}